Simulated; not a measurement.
{"material": "amorphous Zr₀.₇Ti₀.₃O₁.₂₂N₀.₅₂ on monolayer WSe₂", "family": "amorphous insulators on monolayer channels", "design": {"channel": "WSe2", "host": "Zr", "guest": "Ti", "share": 0.3, "nitrogen": 0.3}, "what": "one periodic stack of amorphous Zr₀.₇Ti₀.₃O₁.₂₂N₀.₅₂ and monolayer WSe₂, with two interfaces", "formula": "Ti13W12Zr31H8N24O56Se24", "method": "A stack is periodic, with one perfect trigonal prismatic sheet of 12 formula units between the two faces of a film of the insulator. The film was melted and quenched alone by the learned potential PET-MAD, with every mass set to 25 u, and four hydrogens on each face, which extra anions balance (two H₂O in an oxide). Restraints kept it within 21 Å, the anions apart, and each hydrogen on an anion near its face. That potential, with D3's dispersion, laid the sheet on the film and set the stack's height. Then r²SCAN+rVV10 relaxed its atoms for up to about eight steps at Γ, and r²SCAN at one other k-point lined up the sheet and the film's middle by the potentials at their atoms. The insulator's edges are medians over 6 cells of the glass alone, which PET-MAD quenched and r²SCAN relaxed. They are from PBE0 with 1/ε∞ of exact exchange, in one snapshot of PET-MAD's zero-point and 300 K vibrations. The sheet is cut from the 2H crystal, as r²SCAN+rVV10 relaxes that. Its edges are the free sheet's in HSE06, each moved as spin–orbit coupling moves r²SCAN's. The code is our DFT code, but for the crystal, the spin–orbit shifts and the glass's ε∞, which are VASP's.", "check_against_measurements": {"summary": "This method failed its check, against 20 barriers for holes by photoemission on MoS₂ and WS₂ of one or more layers. A change of insulator was 1.31 eV off (root mean square), where 0.5 was allowed and predicting no change gives 1.28. The values were 1.0 eV off, and the worst, one each of TiO₂ and ZnO, 2.5 eV. Three changes of channel on silica were 0.95 eV off, against 0.57. Six conduction edges by internal photoemission were from 0.4 eV too low to 1.4 eV too high. These figures are from before hydrogen was tethered to the anions in the melt. The channel's gap, which the barrier for electrons subtracts, is unchecked, as are the density, the permittivity and the bonds.", "properties": {}}, "caveats": ["The barriers rest on the dipoles of the film's faces, which the potential and the assumed amount of hydrogen set, and the standard errors leave that out. The potential feels no long-range field, and nothing keeps a film unpolarised. So a stack's barriers are for the film's middle, between faces whose own can differ by 2 eV. An insulator that is grown on a sheet may meet it quite differently, and its screening of the sheet's gap isn't included.", "A stack has a gap if r²SCAN gives it over 0.3 eV at its one k-point. The others are averaged in, and the mean is unsound if they are the majority.", "By our own rule, a cell is partly crystallised if its cations' strongest Bragg peak is over half a perfect crystal's. Glassy ones have 0.15 to 0.4 of it, and some lie between.", "The hybrid's gaps of these glasses can miss those of real films by about 2 eV either way. Silica's is 9.9 eV against a measured 8.9 (Afanas'ev and Stesmans, 2000).", "The quick quench leaves defects in some films, such as molecules of water, or silicon with under four anions."], "this_stack": {"electron_barrier_ev": 0.284, "hole_barrier_ev": 1.668, "r2scan_gap_at_one_k_point_ev": 1.699}, "mean_of_all_stacks": {"electron_barrier_ev": 0.474, "hole_barrier_ev": 1.478, "percent_with_a_gap": 100.0}, "partly_crystallised": false, "strongest_bragg_peak_of_the_cations": 0.285, "closest_pair_across_without_hydrogen": {"atoms": "Se–O", "angstrom": 3.13}, "hydrogens_on_no_anion": 0, "oxygens_with_two_or_more_hydrogens": 0, "quench_ps": 14.4, "structure_from_learned_potential": {"lattice_angstrom": [[11.424, 0.0, 0.0], [-5.712, 9.894, 0.0], [0.0, 0.0, 25.666]], "sites_fractional": [["W", 0.1712, 0.6568, 0.0584], ["Se", 0.8366, 0.3228, 0.9943], ["Se", 0.8384, 0.3243, 0.124], ["W", 0.3378, 0.99, 0.059], ["Se", 0.0032, 0.6558, 0.9941], ["Se", 0.004, 0.6567, 0.1229], ["W", 0.1708, 0.1566, 0.0588], ["Se", 0.8374, 0.8236, 0.9948], ["Se", 0.8372, 0.823, 0.1238], ["W", 0.3379, 0.4893, 0.0586], ["Se", 0.0033, 0.1559, 0.9942], ["Se", 0.0047, 0.1574, 0.124], ["W", 0.5035, 0.8231, 0.0592], ["Se", 0.1708, 0.4892, 0.994], ["Se", 0.1716, 0.4899, 0.1226], ["W", 0.5038, 0.3233, 0.059], ["Se", 0.1714, 0.9897, 0.9942], ["Se", 0.1708, 0.99, 0.1236], ["W", 0.6699, 0.6561, 0.059], ["Se", 0.3375, 0.3228, 0.9938], ["Se", 0.3372, 0.3232, 0.1237], ["W", 0.8377, 0.9905, 0.0596], ["Se", 0.5037, 0.6564, 0.9942], ["Se", 0.5033, 0.6562, 0.1238], ["W", 0.6704, 0.1578, 0.0598], ["Se", 0.3381, 0.8235, 0.9938], ["Se", 0.3365, 0.8226, 0.1237], ["W", 0.8363, 0.4894, 0.0589], ["Se", 0.5047, 0.1571, 0.9943], ["Se", 0.5031, 0.1568, 0.1242], ["W", 0.0043, 0.8236, 0.0588], ["Se", 0.6703, 0.49, 0.994], ["Se", 0.6702, 0.4899, 0.1238], ["W", 0.0038, 0.3229, 0.0588], ["Se", 0.6709, 0.9918, 0.9956], ["Se", 0.6702, 0.9899, 0.1242], ["Zr", 0.4676, 0.7376, 0.5917], ["O", 0.8203, 0.1512, 0.7124], ["Ti", 0.337, 0.5354, 0.3873], ["O", 0.643, 0.7257, 0.5917], ["N", 0.0704, 0.7757, 0.7813], ["O", 0.5795, 0.8633, 0.6676], ["O", 0.692, 0.2117, 0.8024], ["O", 0.3163, 0.7794, 0.7138], ["O", 0.4569, 0.6044, 0.6563], ["N", 0.0922, 0.0387, 0.864], ["Zr", 0.0805, 0.5134, 0.3041], ["Zr", 0.6067, 0.7129, 0.8256], ["Zr", 0.7691, 0.7268, 0.5399], ["O", 0.2467, 0.5078, 0.3255], ["Zr", 0.7139, 0.5248, 0.7889], ["N", 0.7902, 0.7192, 0.8097], ["Zr", 0.7434, 0.0997, 0.5307], ["Zr", 0.1602, 0.5936, 0.4626], ["Zr", 0.6584, 0.6406, 0.6654], ["Zr", 0.1226, 0.7059, 0.7149], ["O", 0.1849, 0.2875, 0.5885], ["Ti", 0.0332, 0.6285, 0.8282], ["Zr", 0.0189, 0.2655, 0.451], ["O", 0.1017, 0.4313, 0.5176], ["N", 0.8169, 0.9589, 0.3501], ["O", 0.3036, 0.0213, 0.3948], ["O", 0.8267, 0.6644, 0.6152], ["O", 0.3241, 0.055, 0.6791], ["Zr", 0.8701, 0.3306, 0.7692], ["O", 0.8138, 0.4862, 0.4279], ["Zr", 0.0611, 0.1377, 0.8056], ["Zr", 0.4436, 0.7087, 0.7242], ["Ti", 0.4947, 0.0495, 0.6368], ["Ti", 0.7341, 0.9495, 0.7156], ["O", 0.7094, 0.5467, 0.5062], ["Zr", 0.2151, 0.1217, 0.4338], ["O", 0.1542, 0.2116, 0.4962], ["O", 0.6612, 0.1177, 0.6056], ["O", 0.0875, 0.542, 0.2296], ["N", 0.0674, 0.1472, 0.3942], ["Zr", 0.1048, 0.8258, 0.5065], ["N", 0.4143, 0.247, 0.4552], ["O", 0.9819, 0.5931, 0.5244], ["Zr", 0.6881, 0.6024, 0.4276], ["Zr", 0.9217, 0.8307, 0.7533], ["O", 0.5584, 0.5727, 0.7369], ["Ti", 0.1909, 0.0855, 0.6902], ["O", 0.6354, 0.4498, 0.6485], ["Ti", 0.9625, 0.6488, 0.384], ["Ti", 0.3909, 0.9155, 0.5232], ["O", 0.432, 0.3714, 0.549], ["O", 0.8252, 0.3839, 0.6977], ["N", 0.0613, 0.5404, 0.7671], ["O", 0.8391, 0.4038, 0.5935], ["N", 0.862, 0.7346, 0.3887], ["N", 0.9678, 0.8776, 0.5564], ["O", 0.8544, 0.2816, 0.4907], ["N", 0.279, 0.5617, 0.5926], ["O", 0.9437, 0.3087, 0.3152], ["Ti", 0.9524, 0.8563, 0.6352], ["Ti", 0.4312, 0.4171, 0.7802], ["O", 0.2576, 0.5032, 0.7229], ["O", 0.0247, 0.1326, 0.276], ["Zr", 0.2904, 0.8361, 0.3794], ["N", 0.7241, 0.7813, 0.4679], ["Zr", 0.1896, 0.938, 0.8314], ["N", 0.1063, 0.7336, 0.4343], ["Zr", 0.4993, 0.1339, 0.4289], ["O", 0.2447, 0.3232, 0.8034], ["N", 0.2426, 0.7451, 0.5257], ["Ti", 0.8318, 0.5118, 0.6506], ["Zr", 0.8888, 0.9265, 0.4202], ["Zr", 0.8303, 0.3344, 0.376], ["O", 0.8889, 0.0638, 0.4886], ["O", 0.0599, 0.9408, 0.4552], ["N", 0.8148, 0.842, 0.6831], ["O", 0.0019, 0.2868, 0.8043], ["O", 0.8185, 0.6133, 0.7164], ["O", 0.3855, 0.0372, 0.8122], ["O", 0.4727, 0.1796, 0.6046], ["O", 0.1326, 0.7082, 0.3347], ["N", 0.521, 0.6098, 0.4027], ["O", 0.0266, 0.4433, 0.4133], ["O", 0.4413, 0.6329, 0.514], ["Zr", 0.5238, 0.7648, 0.4563], ["Zr", 0.4767, 0.2768, 0.6765], ["O", 0.0291, 0.6181, 0.6451], ["O", 0.2418, 0.4257, 0.4437], ["O", 0.3944, 0.6206, 0.8037], ["N", 0.6019, 0.2133, 0.5066], ["Zr", 0.1938, 0.4775, 0.7982], ["N", 0.6471, 0.8356, 0.8885], ["O", 0.8513, 0.4814, 0.8226], ["Ti", 0.5293, 0.1568, 0.7733], ["N", 0.6168, 0.8457, 0.766], ["O", 0.133, 0.7773, 0.8757], ["O", 0.1404, 0.0406, 0.7621], ["O", 0.9006, 0.5072, 0.3318], ["N", 0.5444, 0.4953, 0.833], ["O", 0.0631, 0.0501, 0.6365], ["Zr", 0.0307, 0.1007, 0.5592], ["O", 0.4528, 0.9131, 0.3362], ["O", 0.4621, 0.9357, 0.45], ["O", 0.8956, 0.9983, 0.7672], ["Zr", 0.8478, 0.242, 0.6422], ["N", 0.8858, 0.1352, 0.5863], ["N", 0.3003, 0.2765, 0.6869], ["O", 0.5592, 0.1362, 0.7022], ["O", 0.8573, 0.18, 0.3996], ["Ti", 0.441, 0.2188, 0.5271], ["O", 0.6302, 0.2322, 0.3745], ["Zr", 0.0887, 0.5392, 0.5817], ["O", 0.577, 0.8996, 0.5287], ["O", 0.0497, 0.3897, 0.6414], ["N", 0.3304, 0.6856, 0.4149], ["Zr", 0.2939, 0.4196, 0.5276], ["O", 0.0632, 0.8504, 0.6845], ["N", 0.5232, 0.3163, 0.7588], ["N", 0.2964, 0.0113, 0.5168], ["O", 0.4093, 0.8897, 0.6005], ["Ti", 0.9521, 0.1435, 0.3382], ["Zr", 0.244, 0.4184, 0.6513], ["Zr", 0.7907, 0.4153, 0.5074], ["O", 0.1431, 0.5558, 0.8641], ["H", 0.7956, 0.8896, 0.3213], ["H", 0.5413, 0.9458, 0.3222], ["H", 0.0493, 0.5794, 0.206], ["H", 0.0348, 0.178, 0.2434], ["H", 0.0611, 0.0243, 0.9017], ["H", 0.6311, 0.9151, 0.8886], ["H", 0.1982, 0.6183, 0.8909], ["H", 0.7142, 0.8491, 0.9169]]}, "structure_after_r2scan": {"lattice_angstrom": [[11.424, 0.0, 0.0], [-5.712, 9.894, 0.0], [0.0, 0.0, 25.666]], "sites_fractional": [["W", 0.1861, 0.6549, 0.0581], ["Se", 0.8518, 0.3217, 0.9933], ["Se", 0.8533, 0.3229, 0.1241], ["W", 0.3525, 0.988, 0.0583], ["Se", 0.018, 0.6541, 0.9932], ["Se", 0.0189, 0.656, 0.1224], ["W", 0.186, 0.1553, 0.0581], ["Se", 0.8522, 0.8221, 0.9932], ["Se", 0.8524, 0.8216, 0.1233], ["W", 0.3525, 0.4877, 0.0583], ["Se", 0.0185, 0.1552, 0.9934], ["Se", 0.0195, 0.1556, 0.1234], ["W", 0.5184, 0.8213, 0.0587], ["Se", 0.1859, 0.4878, 0.9932], ["Se", 0.1865, 0.4882, 0.1231], ["W", 0.5183, 0.3216, 0.0583], ["Se", 0.1867, 0.9887, 0.993], ["Se", 0.1857, 0.9884, 0.1232], ["W", 0.6853, 0.655, 0.0582], ["Se", 0.3523, 0.3215, 0.9928], ["Se", 0.3519, 0.3213, 0.1235], ["W", 0.8523, 0.9886, 0.0587], ["Se", 0.518, 0.6545, 0.9934], ["Se", 0.5188, 0.6545, 0.1236], ["W", 0.686, 0.1568, 0.0593], ["Se", 0.3529, 0.8216, 0.993], ["Se", 0.3516, 0.8211, 0.1236], ["W", 0.8515, 0.4877, 0.0584], ["Se", 0.5196, 0.1554, 0.9935], ["Se", 0.5179, 0.1551, 0.1238], ["W", 0.0191, 0.8225, 0.0579], ["Se", 0.6852, 0.4882, 0.9931], ["Se", 0.685, 0.4883, 0.1234], ["W", 0.0187, 0.3221, 0.0584], ["Se", 0.6854, 0.9909, 0.9949], ["Se", 0.6854, 0.9884, 0.124], ["Zr", 0.4629, 0.7382, 0.5919], ["O", 0.817, 0.1528, 0.7119], ["Ti", 0.3341, 0.5381, 0.3867], ["O", 0.6364, 0.7241, 0.5917], ["N", 0.0656, 0.7767, 0.7818], ["O", 0.5748, 0.8631, 0.6681], ["O", 0.6883, 0.2113, 0.8023], ["O", 0.3109, 0.7775, 0.7134], ["O", 0.4517, 0.6047, 0.6571], ["N", 0.0762, 0.025, 0.8632], ["Zr", 0.0789, 0.515, 0.3036], ["Zr", 0.602, 0.7127, 0.8271], ["Zr", 0.7635, 0.7241, 0.5405], ["O", 0.2429, 0.5053, 0.3249], ["Zr", 0.7075, 0.524, 0.7888], ["N", 0.7838, 0.718, 0.8101], ["Zr", 0.7404, 0.1006, 0.5303], ["Zr", 0.1599, 0.5938, 0.4626], ["Zr", 0.6522, 0.6402, 0.6656], ["Zr", 0.1177, 0.7071, 0.7152], ["O", 0.1796, 0.2888, 0.5887], ["Ti", 0.0269, 0.6264, 0.8278], ["Zr", 0.0153, 0.268, 0.4511], ["O", 0.0961, 0.4323, 0.5183], ["N", 0.8113, 0.9594, 0.3521], ["O", 0.3004, 0.0238, 0.3949], ["O", 0.822, 0.6653, 0.6158], ["O", 0.3202, 0.0546, 0.678], ["Zr", 0.8659, 0.3297, 0.7688], ["O", 0.81, 0.4874, 0.4277], ["Zr", 0.0577, 0.1371, 0.806], ["Zr", 0.4383, 0.7074, 0.7248], ["Ti", 0.4922, 0.0504, 0.6368], ["Ti", 0.729, 0.9491, 0.7152], ["O", 0.7032, 0.5445, 0.506], ["Zr", 0.2122, 0.1238, 0.433], ["O", 0.1511, 0.2153, 0.4956], ["O", 0.6584, 0.117, 0.6052], ["O", 0.0904, 0.5459, 0.2291], ["N", 0.0653, 0.151, 0.3939], ["Zr", 0.0995, 0.8256, 0.5066], ["N", 0.4113, 0.2508, 0.455], ["O", 0.9782, 0.5965, 0.5248], ["Zr", 0.683, 0.6007, 0.4277], ["Zr", 0.9163, 0.8321, 0.7542], ["O", 0.5533, 0.5697, 0.7375], ["Ti", 0.1853, 0.0822, 0.6904], ["O", 0.6299, 0.4504, 0.6491], ["Ti", 0.9602, 0.649, 0.3845], ["Ti", 0.3857, 0.9151, 0.5236], ["O", 0.4265, 0.3727, 0.5502], ["O", 0.8211, 0.3844, 0.6975], ["N", 0.0596, 0.5413, 0.7671], ["O", 0.8352, 0.4057, 0.5934], ["N", 0.8598, 0.7354, 0.3902], ["N", 0.9631, 0.8765, 0.5567], ["O", 0.8491, 0.2818, 0.49], ["N", 0.2745, 0.5619, 0.593], ["O", 0.9402, 0.3118, 0.315], ["Ti", 0.947, 0.8568, 0.6354], ["Ti", 0.4253, 0.4132, 0.7806], ["O", 0.2583, 0.4995, 0.7251], ["O", 0.0176, 0.1333, 0.2761], ["Zr", 0.2881, 0.8385, 0.3791], ["N", 0.7175, 0.7791, 0.4684], ["Zr", 0.1856, 0.9345, 0.8333], ["N", 0.1052, 0.7357, 0.4346], ["Zr", 0.4966, 0.1363, 0.4292], ["O", 0.2423, 0.3234, 0.8063], ["N", 0.238, 0.744, 0.5265], ["Ti", 0.8261, 0.5123, 0.651], ["Zr", 0.8839, 0.9253, 0.4214], ["Zr", 0.8267, 0.3369, 0.3753], ["O", 0.8845, 0.0649, 0.488], ["O", 0.0576, 0.9453, 0.4565], ["N", 0.8096, 0.8424, 0.6831], ["O", 0.9991, 0.2857, 0.8023], ["O", 0.8139, 0.614, 0.7167], ["O", 0.3814, 0.0372, 0.8122], ["O", 0.4721, 0.1812, 0.6047], ["O", 0.1308, 0.7088, 0.335], ["N", 0.5161, 0.6078, 0.4032], ["O", 0.022, 0.447, 0.4138], ["O", 0.4339, 0.635, 0.5141], ["Zr", 0.5207, 0.7671, 0.4566], ["Zr", 0.4707, 0.2754, 0.6762], ["O", 0.0238, 0.6191, 0.6454], ["O", 0.2366, 0.4317, 0.4441], ["O", 0.3909, 0.6269, 0.8055], ["N", 0.5986, 0.2173, 0.5061], ["Zr", 0.1914, 0.478, 0.7999], ["N", 0.6523, 0.8384, 0.8897], ["O", 0.8459, 0.4806, 0.8214], ["Ti", 0.5258, 0.1565, 0.7738], ["N", 0.6149, 0.843, 0.7659], ["O", 0.1309, 0.7731, 0.8757], ["O", 0.1377, 0.0417, 0.7624], ["O", 0.8988, 0.51, 0.3315], ["N", 0.5375, 0.494, 0.8335], ["O", 0.0601, 0.0497, 0.6359], ["Zr", 0.0288, 0.1027, 0.5589], ["O", 0.447, 0.9159, 0.3343], ["O", 0.4575, 0.9375, 0.45], ["O", 0.8936, 0.0005, 0.7661], ["Zr", 0.8442, 0.2438, 0.6419], ["N", 0.884, 0.1377, 0.5857], ["N", 0.2939, 0.2742, 0.6872], ["O", 0.5541, 0.1356, 0.7025], ["O", 0.8568, 0.184, 0.3989], ["Ti", 0.4387, 0.2231, 0.5268], ["O", 0.6272, 0.2331, 0.3749], ["Zr", 0.0853, 0.5427, 0.5819], ["O", 0.5726, 0.9016, 0.5283], ["O", 0.0463, 0.3907, 0.6425], ["N", 0.3294, 0.6891, 0.4143], ["Zr", 0.2892, 0.4209, 0.5279], ["O", 0.0579, 0.8519, 0.6853], ["N", 0.5198, 0.3156, 0.7588], ["N", 0.2945, 0.0128, 0.5176], ["O", 0.4062, 0.8905, 0.6005], ["Ti", 0.9477, 0.1444, 0.3387], ["Zr", 0.2393, 0.419, 0.6519], ["Zr", 0.7886, 0.4173, 0.5075], ["O", 0.1313, 0.5481, 0.8653], ["H", 0.7885, 0.8914, 0.3227], ["H", 0.5363, 0.9501, 0.3205], ["H", 0.0563, 0.5901, 0.2069], ["H", 0.0308, 0.1787, 0.2433], ["H", 0.0335, 0.9957, 0.8991], ["H", 0.623, 0.9082, 0.8941], ["H", 0.1844, 0.6117, 0.8922], ["H", 0.7339, 0.8648, 0.9127]]}, "definitions": "The barrier for holes is the channel's valence edge less the insulator's, and that for electrons is the insulator's conduction edge less the channel's. By our own rule, the glass's valence edge passes over one filled level for every 20 anions, which in oxides usually puts it 0.2 to 0.7 eV under the highest, and with nitrogen can put it further. Its conduction edge passes over up to as many empty levels that are spread over fewer than ten atoms.", "run_times": ["r²SCAN and HSE06 on the channel in our DFT code, 2 runs (3 to 12 atoms): 24 to 45 s each on 16 vCPUs (AMD EPYC, Intel Xeon).", "melt, quench and vibrations of the glass with PET-MAD, 6 runs (104 atoms): 1,508 to 2,267 s each on 4 vCPUs (AMD EPYC).", "r²SCAN relaxation of the glass in our DFT code, 6 runs (104 atoms): 190 to 417 s each on 16 vCPUs (AMD EPYC).", "levels of the glass in our DFT code, once with HSE06 and twice with dielectric-dependent PBE0, 6 runs (104 atoms): 248 to 750 s each on 16 vCPUs (AMD EPYC).", "melt and quench of the film with PET-MAD, 16 runs (132 atoms): 937 to 2,242 s each on 4 vCPUs (AMD EPYC, Intel Xeon).", "relaxation of the sheet on the film with PET-MAD and D3, 16 runs (168 atoms): 488 to 747 s each on 4 vCPUs (AMD EPYC).", "r²SCAN+rVV10 relaxation of the stack in our DFT code, 16 runs (168 atoms): 100 to 163 s each on 16 vCPUs (AMD EPYC)."]}